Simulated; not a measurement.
{"formula": "Al4SiC4", "space_group": "P6_3mc", "property": "surface energy and band edges", "of": {"face": "(0 0 0 1)", "terminations": ["Al, with C at 0.33 Å and Si at 2.19 Å beneath it as cut", "Al, with C at 0.36 Å and Al at 2.27 Å beneath it as cut"]}, "method": {"name": "r²SCAN on a slab", "program": "dft"}, "notes": ["The cut breaks 21.5 Al–C (2.17 to 2.20 Å) bonds per nm², for the two new faces together.", "The slab's two sides differ, so its energy and stress are their means, and any pair of numbers is in the order of the terminations.", "The slab is bare and stoichiometric. A learned potential (PET-OMat) chose its cut.", "The remaining notes are on the crystal's structure and ground state.", "The gap in r²SCAN is typically 20 to 30% too narrow, by our tests."], "caution": "Some of these results are doubtful; see the notes after them.", "structure": {"cell": {"a": 3.276, "c": 21.687}, "sites": [["Al", "2a", 0, 0, 0], ["Al", "2b", "1/3", "2/3", 0.0849], ["Al", "2b", "1/3", "2/3", 0.3035], ["Al", "2b", "1/3", "2/3", 0.8956], ["Si", "2a", 0, 0, 0.1858], ["C", "2a", 0, 0, 0.1], ["C", "2a", 0, 0, 0.3488], ["C", "2b", "1/3", "2/3", 0.2132], ["C", "2b", "1/3", "2/3", 0.9836]], "relaxed_in": "r²SCAN", "starting_structure": "a measured one from the Crystallography Open Database", "slab": {"atoms": 36, "thickness_A": 43.4, "surface_cell": {"a": 3.28, "b": 3.28, "gamma": 120.0}}}, "values": {"mean_surface_energy_J_per_m2": null, "ionisation_energy_eV": null, "electron_affinity_eV": null}, "ground_state": {"method": "r²SCAN", "program": "dft", "energy_above_hull_meV_per_atom": 51, "magnetic_order": "none"}, "notes_on_the_results": {"notes": ["As cut, the slab has an electric field inside, from a polar cut or from charge that passes between its sides, and it wasn't relaxed. Another termination of this face needn't have one. Such a field tilts a slab's levels, and makes its energy depend on its thickness. So its figures are unreliable, and none is given as a value.", "The remaining notes are on the crystal's structure and ground state.", "Learned potentials relaxed some other structures of this formula and put them higher, and DFT didn't calculate them, so one may still be lower."], "on_the_method": {"known_error": "None applies, since it gives no value."}}, "run_times": {"this_property": ["The learned potential PET-OMat, first guess at the structure, which DFT may not use (18 atoms): 10 s on 4 vCPUs (AMD EPYC).", "The learned potential PET-OMat, screening and relaxations of candidate slabs, 6 runs: from 12 s (at most 128 atoms) to 2.9 min (at most 128 atoms, 10 faces) on 16 vCPUs, summing to 9.8 min.", "r²SCAN single point, 5 runs: from 4 s (18 atoms, 98 k-points) to 27 s (18 atoms, 216 k-points) on 4 vCPUs (AMD EPYC), summing to 64 s.", "r²SCAN single point, 10 runs: from 28 s (18 atoms, 1,173 k-points) to 11 min (270 atoms, 3 k-points, cell with vacuum) on 16 vCPUs, summing to 24 min.", "r²SCAN relaxation in a fixed cell, 7 runs (cell with vacuum): from 2.5 min (72 atoms, 5 k-points, 8 steps) to 17 min (270 atoms, 2 k-points, 6 steps) on 16 vCPUs, summing to 57 min.", "r²SCAN single point with band energies, 3 runs (cell with vacuum): from 5.5 min (108 atoms, 51 k-points, bands at 16 k-points) to 23 min (270 atoms, 3 k-points, bands at 10 k-points) on 16 vCPUs (AMD EPYC), summing to 37 min.", "r²SCAN single point with band energies, 2 runs (18 atoms, bands at 1 k-point): 3 s (49 k-points) and 4 s (128 k-points) on 4 vCPUs (AMD EPYC).", "HSE06 single point, 3 runs: from 38 s (18 atoms, 128 k-points) to 12 min (72 atoms, 7 k-points, cell with vacuum) on 16 vCPUs, summing to 25 min.", "HSE06 single point (180 atoms, 2 k-points, cell with vacuum): 33 min on 32 vCPUs (AMD EPYC).", "Together these used 58 vCPU-hours.", "These runs were for 4 cuts of its faces together."]}}